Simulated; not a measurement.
{"formula": "RbCeGaS4", "space_group": "P2_1/m", "property": "spin–orbit splittings at the band edges", "method": {"name": "r²SCAN with spin–orbit coupling", "program": "dft", "known_error": "In our tests on 11 semiconductors with no atom heavier than tellurium, r²SCAN's split-off energies were typically 5% under the measured ones (in Carrier and Wei, arXiv:cond-mat/0403409), while its gaps are usually too narrow, and its spin splittings have had only one test against measurement (Sakano et al., arXiv:1205.3005)."}, "notes": ["The bands, and so the gap, were made self-consistent with spin–orbit coupling, with no atom moved.", "The crystal has an inversion, which with time reversal keeps every level twofold, so no band's spins are split.", "The remaining notes are on the crystal's structure and ground state.", "r²SCAN leaves the 4f electron of trivalent Ce at the Fermi level, which can make an insulator a metal. A partly filled 4f shell has several states in r²SCAN, and a calculation can end in one that is up to 0.1 eV per atom above the lowest."], "caution": "The crystal's structure or ground state is in some doubt; see the notes after the results.", "values": {"r²SCAN_gap_without_the_coupling_eV": 0.53, "r²SCAN_gap_with_the_coupling_eV": 0.43, "valence_top_at": "Γ", "conduction_bottom_at": "Γ", "valence_spin_splitting_meV": 0, "valence_spin_splitting_coefficient_α_eV_Å": 0, "conduction_spin_splitting_meV": 0, "conduction_spin_splitting_coefficient_α_eV_Å": 0}, "structure": {"cell": {"a": 6.463, "b": 6.553, "c": 8.98, "beta": 109}, "sites": [["Rb", "2e", 0.2479, 0.25, 0.4439], ["Ce", "2e", 0.2647, 0.25, 0.9448], ["Ga", "2e", 0.7217, 0.25, 0.8287], ["S", "2e", 0.921, 0.25, 0.668], ["S", "2e", 0.9455, 0.25, 0.081], ["S", "4f", 0.4812, 0.5114, 0.7964]], "relaxed_in": "r²SCAN+rVV10", "starting_structure": "a calculated one from the Alexandria database"}, "ground_state": {"method": "r²SCAN+rVV10", "program": "dft", "energy_above_hull_meV_per_atom": 71, "magnetic_order": "none"}, "notes_on_the_results": {"notes": ["Without the coupling, neither edge is a threefold level that lies clear of the other bands, so no split-off energy is given.", "The remaining notes are on the crystal's structure and ground state.", "At its size, the gap in r²SCAN+rVV10 is typically 20 to 40% too narrow, by our tests, and can be under half the real one.", "Its Ce comes out tetravalent, with no moment, which is doubtful in a compound without N, O, F or Cl: in our tests Ce was trivalent in all 30 such compounds that had a gap and a measured structure, though most of their formulas ask for that. So the real crystal, if it exists, may have moments on Ce, and then a narrower gap or none, whatever the method's usual error."]}, "run_times": {"this_property": ["r²SCAN single point (14 atoms, 24 k-points): 15 s on 4 vCPUs (Intel Xeon).", "r²SCAN single point (14 atoms, 120 k-points): 11 s on 16 vCPUs (Intel Xeon).", "r²SCAN single point with band energies (14 atoms, 72 k-points, bands at 128 k-points): 14 s on 16 vCPUs (Intel Xeon).", "r²SCAN single point with band energies (14 atoms, 72 k-points, bands at 14 k-points): 25 s on 4 vCPUs (Intel Xeon).", "r²SCAN+SOC single point with band energies (14 atoms, 48 k-points, with a search for the band edges over many further k-points): 18 s on 16 vCPUs (Intel Xeon).", "Together these used 14 vCPU-minutes."]}}